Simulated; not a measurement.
{"formula": "LaSiBO5", "space_group": "P3_121", "property": "band gap under pressure", "method": {"name": "r²SCAN, from cells of slightly less and more volume with the shape and atoms relaxed, at 0 K", "program": "dft", "known_error": "In our tests of r²SCAN on nine mostly stiff crystals without moments, the gap's dE/d ln V was on average 1.0 eV from the measured one and its dE/dP 7 meV per GPa, though a soft crystal's error per GPa can be many times that."}, "notes": ["The remaining notes are on the crystal's structure and ground state.", "The gap in r²SCAN is typically 20 to 30% too narrow, by our tests."], "caution": "Some of these results are doubtful; see the notes after them.", "values": {"gap_slope_with_pressure_meV_per_GPa": null, "gap_slope_with_log_volume_eV": null, "least_direct_gap_slope_with_log_volume_eV": null, "hydrostatic_bulk_modulus_GPa": null}, "structure": {"cell": {"a": 6.839, "c": 6.797}, "sites": [["La", "3a", 0.3981, 0, "1/3"], ["Si", "3b", 0.4165, 0, "5/6"], ["B", "3a", 0.8917, 0, "1/3"], ["O", "3b", 0.9607, 0, "5/6"], ["O", "6c", 0.1371, 0.6042, 0.3308], ["O", "6c", 0.1526, 0.3434, 0.0289]], "relaxed_in": "r²SCAN", "starting_structure": "a measured one from the Crystallography Open Database"}, "ground_state": {"method": "r²SCAN", "program": "dft", "energy_above_hull_meV_per_atom": 0, "band_gap_eV": 5.02, "magnetic_order": "none"}, "notes_on_the_results": {"notes": ["Under pressure the cell's shape doesn't follow smoothly, so the numbers that follow may be far off, and don't count as results. With 2% less and more volume (steps of 0.02 in ln V), and the shape and atoms relaxed, the pressure changes by +4.85 and −5.08 GPa, which is a bulk modulus of 248 GPa. Each 1% of volume changes a by 0.05% and c by 0.90%. The r²SCAN gap changes by +271 meV when squeezed and by −12 meV when stretched. Those make no single slope. The squeezed side alone gives a dE/d ln V of −13.55 eV and the stretched side −0.59, and neither counts as a result. The least direct gap changes by +266 meV when squeezed and by −14 meV when stretched. Those make no single slope. The squeezed side alone gives a dE/d ln V of −13.29 eV and the stretched side −0.70, and neither counts as a result.", "Its elastic constants didn't settle whether the structure is mechanically stable, and these results are for it with its symmetry kept.", "The remaining notes are on the crystal's structure and ground state.", "The crystal's relaxation began in space group P3_1 with 24 atoms in the primitive cell, and ended within 0.03 Å of the higher symmetry of space group P3_121."]}, "run_times": {"this_property": ["r²SCAN relaxation in a fixed cell, 7 runs (24 atoms, 150 k-points): from 17 s (1 step) to 3.0 min (19 steps) on 16 vCPUs, summing to 11 min.", "r²SCAN single point with band energies, 3 runs (24 atoms, 4×4×4 k-mesh, bands at 39 k-points): 8 to 19 s each on 16 vCPUs (AMD EPYC), summing to 36 s.", "Together these used 3.0 vCPU-hours."]}}